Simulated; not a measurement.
{"formula": "Co3Ni2Pt4", "space_group": "C2/m", "property": "Bader charges", "method": {"name": "r²SCAN, with Bader's analysis of the density", "program": "our DFT code", "known_error": "In our tests on over 100 crystals, our DFT code's and VASP's mean charges of an element differed by 0.01 e in the median, and by about 0.3 e at most, in perchlorates, where our DFT code's match a calculation with all the electrons."}, "notes": ["Sites are numbered by element in the order of the structure's list, and are given only where an element's atoms differ by 0.05 e or more.", "A Bader charge is not an oxidation state: in a salt it's usually smaller, and in an alloy it also counts how the atoms share the space.", "Our own script averages the atoms' charges, and gives any maximum of the density on a bond between two like atoms of a non-metal or metalloid to those atoms.", "Electrons between the atoms, as in an electride, count as an atom's unless the density has a maximum there.", "The values leave out spin–orbit coupling.", "The remaining notes are on the crystal's structure and ground state.", "r²SCAN puts the magnetic metals Cr, Fe and Co too low in energy beside many of their compounds, so one that has been made can seem unstable, most of all where that element is among its competing phases.", "r²SCAN can give a metal moments that are too large, or that the real one lacks, and can choose the wrong order."], "structure": {"cell": {"a": 8.142, "b": 3.797, "c": 7.867, "beta": 105.76}, "sites": [["Co", "2a", 0, 0, 0], ["Co", "4i", 0.3322, 0, 0.4491], ["Ni", "4i", 0.3285, 0, 0.7709], ["Pt", "4i", 0.0079, 0, 0.3338], ["Pt", "4i", 0.3327, 0, 0.112]], "relaxed_in": "r²SCAN", "starting_structure": "a calculated one from the Alexandria database"}, "values": {"mean_charges_e": {"Co": 0.53, "Ni": 0.3, "Pt": -0.55}, "charges_of_unlike_sites_e": {"Co1": 0.63, "Co2": 0.48, "Pt1": -0.61, "Pt2": -0.49}, "mean_basin_volumes_Å3": {"Co": 10.1, "Ni": 10.2, "Pt": 16.6}}, "ground_state": {"method": "r²SCAN", "program": "our DFT code", "energy_above_hull_meV_per_atom": 19, "magnetic_order": "ferromagnetic"}, "run_times": {"this_property": ["Our DFT code, r²SCAN single point with Bader charges (9 atoms, 768 k-points, spin-polarised): 1.7 min on 16 vCPUs (AMD EPYC)."]}}